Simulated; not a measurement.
{"formula": "GaO", "space_group": "P4_12_12", "property": "point defect", "of": {"defect": "F on O's site"}, "method": {"name": "DD-RSH-CAM supercell at one k-point, with the atoms held where r²SCAN left them after a search in PBEsol, and corrected for its size", "program": "VASP 6.6.1, with our DFT code for the band gap and the permittivities, and pydefect 0.10.1 for the correction", "known_error": "Seventeen donors' levels were 0.19 eV from measured ones on average, but the six deeper than 0.1 eV were 0.4 off and the worst 1.7."}, "notes": ["Charges from +1 to −3 were calculated, in a supercell of 64 atoms whose images lie 10.7 Å apart. There, at one mean-value k-point, away from Γ, VASP relaxed 20 defect structures with PBEsol, and then, with r²SCAN, the best at each charge that the defect held. A relaxation stops, often at its first step in the second functional, once it is predicted to gain under 4 meV more in the first or 8 meV in the second, and that gain is counted. One that runs out of steps may have up to 50 meV left. The size correction (after Kumagai and Oba) uses a static permittivity of 6.7 to 7.2 by axis.", "A charge more negative than −1 would be unusual for this defect, and isn't counted. Its last electrons may be trapped on the host's atoms beside it.", "In our tests on nine oxides of Zn, Cd or main-group metals, DD-RSH-CAM's gap was always wider than the measured one, by 0.7 eV on average. So this gap may be too wide, and levels may lie nearer one edge or both than is given.", "The remaining notes are on the crystal's structure and ground state.", "The crystal lies 61 meV per atom above another structure of this formula, one from our own calculations in space group Pbca.", "The gap in r²SCAN is typically 20 to 30% too narrow, by our tests."], "caution": "Some of these results are doubtful; see the notes after them.", "values": {"host_band_gap_eV": 6.09, "stable_charges": [1, -1], "further_charges_may_be_stable": true, "transition_levels": [{"charges": "+1/-1", "above_valence_band_eV": 4.13, "below_conduction_band_eV": 1.97}]}, "structure": {"cell": {"a": 5.351, "c": 8.961}, "sites": [["Ga", "8b", 0.0532, 0.1641, 0.1523], ["O", "8b", 0.0587, 0.7375, 0.4604]], "relaxed_in": "r²SCAN", "starting_structure": "a calculated one from the Alexandria database"}, "ground_state": {"method": "r²SCAN", "program": "our DFT code", "energy_above_hull_meV_per_atom": 61, "magnetic_order": "none"}, "notes_on_the_results": {"notes": ["VASP then ran DD-RSH-CAM on five of the defect's structures and on the perfect cell, with the atoms held. Those are the states that were stable in r²SCAN or might become so, and the hybrid hasn't tested any other charge. The valence-band top is the perfect cell's highest level, moved by r²SCAN's step from its k-point to the true top, and the gap of 6.1 eV is DD-RSH-CAM's by our DFT code. DD-RSH-CAM's share of exact exchange falls from 100% at short range to 27% at long range, which is the inverse of the crystal's electronic permittivity, and is half way between at 0.4 Å.", "The study in r²SCAN has these doubts. At a charge of −3, but for the move of the conduction-band bottom to HSE06's, electrons are bound hardly more deeply than in the perfect crystal, if at all, and may lie on the host. So that charge isn't counted. Whether a charge more negative than −1 is stable isn't known, since that turns on an energy that this method can't give. The hybrid ran only on its structures, so a level beside a charge of −3 isn't settled here either.", "As the Fermi level rises through the gap, the defect's charge seems to go from +1 to −1, then −3. (+1/−1) lies 4.13 eV above the valence-band top and 1.97 eV below the conduction-band bottom. It takes more than one electron at once (negative U), and there the charge 0 lies 0.41 eV higher. (−1/−3) isn't settled, and came out 5.43 eV above the valence-band top and 0.67 eV below the conduction-band bottom. It takes more than one electron at once (negative U), and there the charge −2 lies 0.10 eV higher.", "Counting from the valence-band top, the study from r²SCAN's energies, in HSE06's gap of 4.9 eV, has (+1/−1) at 3.00 eV; (−1/−3) at 4.30 eV. That puts (+1/−1) 1.86 eV and (−1/−3) 0.56 eV below HSE06's conduction-band bottom. Not all of that study's levels are settled.", "At a charge of +1, it has 3 Ga at 2.01 to 2.20 Å, where O had 3 Ga at 1.86 to 1.92 Å. At a charge of −1, it has 1 Ga at 1.93 Å, where O had 3 Ga at 1.86 to 1.92 Å (of which 2 Ga are now 2.58 to 2.86 Å away), and lies 1.8 Å off the site, and one O atom has moved 0.7 Å away from the defect's site. At a charge of −3, it has 3 Ga at 2.13 to 2.44 Å and 1 O at 2.48 Å, where O had 3 Ga at 1.86 to 1.92 Å (of which 2 Ga are now 2.96 to 4.58 Å away), and lies 2.3 Å off the site, and one Ga atom has moved 1.3 Å away from the defect's site.", "At a charge of −3, DD-RSH-CAM leaves a force of 0.9 eV/Å, net of any in the perfect cell, on an atom, so that state might gain up to some tenths of an eV by relaxing.", "At a charge of −3 it has moved so far that it is really an interstitial beside a vacancy. Only the nearest neighbours are listed, so longer bonds may be left out."]}, "run_times": {"this_property": ["Our DFT code, r²SCAN DFPT permittivity and Born charges with their ground state (16 atoms, 36 k-points, further k-points of its own for the field's response): 14 s on 16 vCPUs (AMD EPYC).", "Our DFT code, RPA@r²SCAN dielectric matrix at one q-point with its ground state (16 atoms, 2 k-points, 1,070 empty bands, 150 eV screening cutoff): 16 s on 16 vCPUs (Intel Xeon).", "Our DFT code, DD-RSH-CAM single point (16 atoms, 32 k-points): 54 s on 16 vCPUs (Intel Xeon).", "Our DFT code, DD-RSH-CAM's screened stand-in single point with band energies (16 atoms, 32 k-points, bands at 2 k-points): 62 s on 16 vCPUs (Intel Xeon).", "Our DFT code, r²SCAN single point (16 atoms, 36 k-points): 9 s on 4 vCPUs (Intel Xeon).", "Our DFT code, HSE06 single point with band energies (16 atoms, 32 k-points, bands at 2 k-points): 55 s on 16 vCPUs (Intel Xeon).", "Our DFT code, r²SCAN single point with band energies (16 atoms, 72 k-points, bands at 4 k-points): 16 s on 4 vCPUs (Intel Xeon).", "Our DFT code, r²SCAN DFPT Γ-point phonons, permittivity and Born charges with their ground state (16 atoms, 36 k-points, further k-points of its own for the field's response): 52 s on 16 vCPUs (AMD EPYC).", "pydefect, finite-size charge corrections, 25 runs: 1 to 3 s each on 4 vCPUs (AMD EPYC), summing to 51 s.", "Its runs, timed or not, include those on the perfect crystal, and the semilocal search for the defect's structures."]}}